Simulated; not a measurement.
{"formula": "C11H17N5O", "space_group": "P-1", "property": "effective masses", "method": {"name": "r²SCAN+rVV10 without spin–orbit coupling or phonons, as the bare bands' conductivity masses, averaged over each edge's carriers at 300 K", "program": "The DFT code and BoltzTraP2 26.3.1"}, "notes": ["A carrier's mass is the harmonic mean over directions.", "The distance to the next band is the least at one k-point, among the states within 0.1 eV of the edge.", "A density-of-states mass gives the effective density of states at 300 K, and can lie under the conductivity mass where a band isn't parabolic.", "Values are capped at 50 mₑ. A heavier mass is only rough, and the interpolation's noise can make it far too light.", "Coordinates of k are in the reciprocal axes of the conventional cell.", "The remaining notes are on the crystal's structure and ground state.", "In a crystal of molecules, the gap in r²SCAN+rVV10 was typically 35 to 45% narrower than by G₀W₀ in our tests."], "caution": "Some of these results are doubtful; see the notes after them.", "structure": {"cell": {"a": 6.45, "b": 9.136, "c": 10.406, "alpha": 65.62, "beta": 81.66, "gamma": 89.25}, "sites": [["C", "2i", 0.0016, 0.3465, 0.2216], ["C", "2i", 0.0848, 0.1987, 0.2017], ["C", "2i", 0.1472, 0.4016, 0.2981], ["C", "2i", 0.1602, 0.9938, 0.836], ["C", "2i", 0.1881, 0.1316, 0.6915], ["C", "2i", 0.2872, 0.284, 0.692], ["C", "2i", 0.3079, 0.2314, 0.1202], ["C", "2i", 0.3728, 0.4322, 0.2208], ["C", "2i", 0.4527, 0.2866, 0.1965], ["C", "2i", 0.4598, 0.8441, 0.4139], ["C", "2i", 0.4766, 0.7338, 0.3383], ["H", "2i", 0.0069, 0.5567, 0.8833], ["H", "2i", 0.0387, 0.1532, 0.6503], ["H", "2i", 0.0818, 0.0976, 0.3061], ["H", "2i", 0.0897, 0.5113, 0.3061], ["H", "2i", 0.1561, 0.6819, 0.717], ["H", "2i", 0.1412, 0.3089, 0.4071], ["H", "2i", 0.2364, 0.2948, 0.7918], ["H", "2i", 0.2375, 0.3883, 0.605], ["H", "2i", 0.3041, 0.3258, 0.0131], ["H", "2i", 0.3221, 0.0103, 0.5563], ["H", "2i", 0.3628, 0.1244, 0.1062], ["H", "2i", 0.3793, 0.5365, 0.1181], ["H", "2i", 0.3865, 0.621, 0.4054], ["H", "2i", 0.3905, 0.685, 0.8662], ["H", "2i", 0.4065, 0.7894, 0.2404], ["H", "2i", 0.4666, 0.1878, 0.2995], ["H", "2i", 0.4763, 0.4634, 0.2813], ["O", "2i", 0.2961, 0.8747, 0.4742], ["N", "2i", 0.0509, 0.8541, 0.8745], ["N", "2i", 0.0742, 0.7581, 0.0092], ["N", "2i", 0.1947, 0.8379, 0.0496], ["N", "2i", 0.2516, 0.9848, 0.9446], ["N", "2i", 0.347, 0.0949, 0.595]], "relaxed_in": "r²SCAN+rVV10", "starting_structure": "a measured one from the Crystallography Open Database"}, "values": {"electron_mass_mₑ": "over 50", "electron_masses_by_direction_mₑ": {"at 14° from [10−1]": 39, "at 13° from [110]": "over 50", "at 8° from [1−11]": "over 50"}, "electron_density_of_states_mass_mₑ": 16, "effective_density_of_conduction_states_at_300_K_per_cm3": 1.6e+21, "conduction_bottom_at": "zone-boundary point k = (0.5, 0, 0)", "distance_to_the_next_conduction_band_eV": 0.1, "hole_mass_mₑ": 14, "hole_masses_by_direction_mₑ": {"along a": 5.1, "at 16° from b": "over 50", "at 15° from the normal to the ab plane": "over 50"}, "hole_density_of_states_mass_mₑ": 10, "effective_density_of_valence_states_at_300_K_per_cm3": 8.2e+20, "valence_top_at": "zone-boundary point k = (0.5, −0.5, 0)", "distance_to_the_next_valence_band_eV": 0.12}, "ground_state": {"method": "r²SCAN+rVV10", "program": "dft", "energy_above_hull_meV_per_atom": 177, "magnetic_order": "none"}, "notes_on_the_results": {"notes": ["Electrons, whose edge lies at the zone-boundary point k = (0.5, 0, 0): 39.4 mₑ at 14° from [10−1], 84 at 13° from [110] and 130 at 8° from [1−11], with a harmonic mean of 67. Their density-of-states mass, with all bands and valleys, is 15.9 mₑ. At the edge's own wavevector, the next band lies 0.15 eV higher. Among the states within 0.1 eV of the edge, that vertical distance falls to about 0.10 eV.", "Holes, whose edge lies at the zone-boundary point k = (0.5, −0.5, 0): 5.14 mₑ along a, 98 at 16° from b and 280 at 15° from the normal to the ab plane, with a harmonic mean of 14.4. Their density-of-states mass, with all bands and valleys, is 10.2 mₑ. At the edge's own wavevector, the next band lies 0.28 eV lower. Among the states within 0.1 eV of the edge, that vertical distance falls to about 0.12 eV.", "HSE06 puts the valence top at zone-boundary point k = (0.5, 0.5, 0.5), so the holes' masses may differ from these."], "on_the_method": {"known_error": "We have no test on crystals of molecules or on bands as narrow as its electrons' and holes', whose masses depend strongly on the functional, and whose real carriers often hop as small polarons."}}, "run_times": {"this_property": ["r²SCAN+rVV10 single point with band energies, 4 runs (68 atoms, 24 k-points): from 19 s (bands at 58 k-points) to 56 s (bands at 320 k-points) on 16 vCPUs, summing to 2.3 min.", "BoltzTraP2, band interpolation and Boltzmann transport (68 atoms, 8 bands, 135 irreducible k-points): 3 s on 4 vCPUs (AMD EPYC).", "Together these used 37 vCPU-minutes."]}}